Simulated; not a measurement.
{"conductor": "NiSi (MnP type)", "space_group": "Pnma", "boundary": "(101) twin boundary", "disorientation_deg": 85, "guest": "C as an interstitial", "series": ["The resistance that guests add to the (101) twin boundary of NiSi (MnP type)", "The resistance that C adds to conductors' grain boundaries"], "method": "Landauer transmission at zero bias between two semi-infinite perfect crystals, from plane-wave PAW DFT in our DFT code, in r²SCAN, PBEsol and LAK (the meta-GGA of Lebeda, Aschebrock and Kümmel), all on one structure. The junction's potential comes from a slab of 425 atoms, with about 15 Å or more of each crystal, k-points that span 38 Å or more, a Gaussian smearing of 0.1 eV and no search for lower electronic states. Each crystal's potential comes from a bulk run of its own. The plane waves fade out smoothly around 480 eV in r²SCAN, 390 eV in PBEsol and 570 eV in LAK. The conductance per area, G, is averaged over the electrons' energies at 300 K, with the atoms at rest, and is summed over 294 inequivalent k-points in r²SCAN, which the program refined. With G₁ and G₂ the perfect crystals' ballistic conductances, the specific resistance is 1/G − (1/G₁ + 1/G₂)/2, a formula that takes the arriving electrons' directions to be randomised. 1 fΩ m² is 10⁻¹⁵ Ω m². Those sizes and methods are of the cell with 0.99 guests per nm². The clean boundary has the same cutoffs, in its own repeat.", "structure_found_by": "The clean boundary is flat, ordered and at 0 K. 978 trials on interatomic potentials, ranked by the learned potential PET-MAD, proposed its forms, at the crystal's own composition. r²SCAN relaxed the best in a periodic bicrystal, whose boundaries are about 13 Å apart, and this is the lowest that ended soundly, or the simplest that ties with it. It was then set between two perfect crystals at r²SCAN's lattice, which were held at the offset of that bicrystal's grains, and r²SCAN relaxed the 20 Å between them again, in a slab with about 7 Å or more of each. At 0.99 guests per nm², a learned potential proposed the guest's sites, r²SCAN relaxed 8 of them, and the lowest sound one was taken. Every cell was relaxed as a bicrystal with guests at one of its two boundaries, whose grains could part and slide, and then between perfect crystals as the clean one was. The guests are an ordered array, and not a random one. The dilute guest had no moment over 0.1 μB, so no cell has spin.", "tests": "On 15 ordered grain boundaries in 11 conductors, 25 Å of each crystal in the slab changed the resistance by at most 0.5%. Relaxing a region about 10 Å thicker around each of those boundaries changed its resistance by at most 2%. As a second code, SIESTA with TBtrans repeated 200 of our smaller ordered boundaries in PBEsol, on the same structures and by the same formula. Of those, 95 had a guest, and 183 were drawn at random. It gave no result on 2 more. Our DFT code's whole resistance differed from SIESTA's by a median 1.3%, and by at most 20%. In seven null tests, in which the guest was the host's own atom in a shaken supercell, the resistance came within 1.5% of the clean boundary's, and our margin for a real change is twice that. Without the refined run, what the guests add in the main method moved by a median 0.2% of the clean boundary's resistance, and by at most 3%, in 51 cells of 19 cases. A null test at copper's coherent twin was then 3.6% off, so without that run the margin is 7% at a boundary that reflects under a tenth.", "lab_check": "We found no usable measurement of what a known amount of an impurity adds to a boundary's resistance. On elemental metals' clean boundaries this method missed its lab check, as in earlier studies, since real polycrystals resisted up to several times as much.", "doubts": ["Some of these results are doubtful; see the notes after them."], "the_dilute_site": {"about": "In r²SCAN and RPBE, on r²SCAN's structures, scaled to each method's lattice, at a fixed length and at 0 K. A negative energy favours the boundary over the guest's lowest such site in the bulk. No such energy is given in PBEsol, where another form or spin state of the guest at this boundary lies over 0.05 eV below this one. In 20 tests, twice the area moved such an energy by about 0.04 eV on average (3 to 6% of the mean size), and by 0.2 eV at most. The lab check above isn't of these energies.", "sort": "an added atom", "distance_from_the_boundary's_plane_A": 1.68, "segregation_energy_eV": {"r²SCAN": -1.46, "RPBE": -1.26}}, "by_coverage": [{"guests_per_nm2": 0.99, "guests'_spacing_along_their_rows_and_between_those_A": [10.1, 10.0], "doubts": ["Some of these results are doubtful; see the notes after them."], "results": {"r²SCAN": {"specific_resistance_fOhm_m2": 2.04, "conductance_per_fOhm_m2": 0.2744, "perfect_crystal's_ballistic_conductance_per_fOhm_m2": 0.624, "percent_of_channels_reflected": 56.0, "program's_estimate_of_the_k_sum's_error_in_the_conductance_percent": 0.8}, "PBEsol": {"specific_resistance_fOhm_m2": 1.93, "conductance_per_fOhm_m2": 0.2846, "perfect_crystal's_ballistic_conductance_per_fOhm_m2": 0.632, "percent_of_channels_reflected": 55.0, "program's_estimate_of_the_k_sum's_error_in_the_conductance_percent": 0.8}, "LAK": {"specific_resistance_fOhm_m2": 2.15, "conductance_per_fOhm_m2": 0.2654, "perfect_crystal's_ballistic_conductance_per_fOhm_m2": 0.618, "percent_of_channels_reflected": 57.1, "program's_estimate_of_the_k_sum's_error_in_the_conductance_percent": 0.8}}, "clean_boundary's_specific_resistance_fOhm_m2": {"r²SCAN": 1.67, "PBEsol": 1.61, "LAK": 1.75}, "added_resistance_fOhm_m2": {"r²SCAN": 0.37, "PBEsol": 0.33, "LAK": 0.4}, "added_as_percent_of_the_clean": {"r²SCAN": 22, "PBEsol": 20, "LAK": 23}, "agreement": "All 3 methods with a value have it raise the resistance, by 20% to 23%.", "in_r²SCAN": {"guest's_neighbours_within_1.25_times_its_shortest_bonds_A": {"Si": [1.89, 1.89, 1.89, 2.02], "Ni": [2.03]}, "widening_over_the_clean_boundary_A": 0.01, "grains'_slide_from_the_start_A": 0.02, "largest_change_in_a_distance_under_3.5_A_from_the_start_A": 0.01, "guest's_Bader_charge_e": -2.69}, "notes_on_the_results": {"doubts": ["In r²SCAN and PBEsol and LAK this cell or the clean one lacks the second, refined self-consistent run, so their difference is less sure.", "In LAK: a crystal's potential in the slab strays from its bulk's by over 0.15 eV somewhere, so the slab may be too short."]}}], "the_boundary": {"about": "In r²SCAN, for the clean boundary in the periodic bicrystal. A bond joins unlike atoms within 2.94 Å. An atom is disturbed if its neighbours lie, as a root mean square, over a tenth of the shortest bond from their places in either grain.", "lattice_constants_A": [5.111, 3.345, 5.569], "energy_J_m2": 0.573, "excess_volume_A3_per_A2": 0.15, "repeat's_area_A2": 50.6, "the_boundary's_plane_is": "a glide plane", "disturbed_atoms_per_nm2": 39.6, "net_bonds_missing_per_nm2": 7.9, "shortest_distances_A": {"bicrystal": {"Ni–Ni": 2.54, "Ni–Si": 2.23, "Si–Si": 2.62}, "bulk": {"Ni–Ni": 2.64, "Ni–Si": 2.26, "Si–Si": 2.65}}}, "structure_at_0.99_guests_per_nm2": {"guest's_place_among_the_atoms_between_counted_from_0": 75, "repeat_in_the_plane_A": [[6.6893, 7.5588, 0.0], [-6.6893, 7.5588, 0.0]], "lower_crystal": {"fills_the_heights_below_A": 3.571, "vectors_A": [[3.3447, 0.0, 0.0], [0.0, 7.5588, 0.0], [0.0, -3.4559, 3.7655]], "atoms_A": [["Ni", -0.837, 11.929, 5.52], ["Ni", 0.836, 8.202, 5.462], ["Ni", 0.836, 6.976, 7.805], ["Ni", -0.837, 10.702, 7.863], ["Si", -0.837, 8.853, 3.884], ["Si", 0.836, 10.412, 6.303], ["Si", 0.836, 10.052, 9.441], ["Si", -0.837, 8.492, 7.022]]}, "atoms_between_A": [["Si", -0.837, 8.852, 3.885], ["Si", -0.835, 1.297, 3.889], ["Si", 2.506, 8.856, 3.889], ["Si", -4.181, 8.852, 3.885], ["Ni", 0.832, 10.428, 4.051], ["Ni", 0.839, 2.87, 4.051], ["Ni", -2.509, 2.871, 4.046], ["Ni", -2.509, 10.43, 4.046], ["Ni", 5.854, 6.605, 4.094], ["Ni", -0.837, 6.598, 4.097], ["Ni", -4.181, 6.598, 4.097], ["Ni", 2.506, 6.605, 4.094], ["Ni", 0.832, 8.21, 5.476], ["Ni", -5.851, 8.21, 5.476], ["Ni", 4.18, 8.201, 5.473], ["Ni", -2.509, 8.2, 5.462], ["Ni", -0.838, 11.923, 5.517], ["Ni", -0.83, 4.363, 5.518], ["Ni", 2.501, 11.922, 5.517], ["Ni", 2.509, 4.365, 5.517], ["Si", 0.833, 13.511, 5.671], ["Si", 0.838, 5.953, 5.671], ["Si", -2.509, 5.942, 5.665], ["Si", 4.18, 5.945, 5.66], ["Si", 0.826, 10.418, 6.326], ["Si", 0.845, 2.859, 6.326], ["Si", -2.509, 2.856, 6.31], ["Si", -2.509, 10.409, 6.313], ["Si", -0.846, 8.5, 7.039], ["Si", -4.173, 8.5, 7.039], ["Si", 5.853, 8.488, 7.045], ["Si", 2.507, 8.488, 7.045], ["Si", -0.833, 12.958, 7.624], ["Si", -0.843, 5.392, 7.629], ["Si", 2.504, 5.399, 7.624], ["Si", -4.175, 5.392, 7.629], ["Ni", -2.509, 6.972, 7.784], ["Ni", 4.18, 6.972, 7.788], ["Ni", 0.823, 6.98, 7.807], ["Ni", -5.842, 6.98, 7.807], ["Ni", -0.841, 3.133, 7.877], ["Ni", 2.512, 10.692, 7.877], ["Ni", -0.857, 10.698, 7.9], ["Ni", 2.528, 3.139, 7.9], ["Ni", 0.827, 4.763, 9.166], ["Ni", 0.844, 12.322, 9.166], ["Ni", -2.509, 4.731, 9.19], ["Ni", 4.18, 4.764, 9.196], ["Ni", -4.167, 8.478, 9.304], ["Ni", -0.852, 8.478, 9.304], ["Ni", -0.824, 0.921, 9.313], ["Ni", 2.495, 8.479, 9.313], ["Si", 0.846, 2.48, 9.448], ["Si", 0.825, 10.039, 9.448], ["Si", 4.18, 10.037, 9.501], ["Si", -2.509, 10.113, 9.638], ["Si", 4.18, 6.923, 10.026], ["Si", -2.509, 6.933, 10.028], ["Si", 0.843, 6.959, 10.097], ["Si", -5.862, 6.959, 10.097], ["Si", -0.82, 5.024, 10.735], ["Si", -4.199, 5.024, 10.735], ["Si", -0.825, 12.609, 10.739], ["Si", 2.495, 5.05, 10.739], ["Ni", 0.864, 3.532, 11.432], ["Ni", 0.806, 11.091, 11.432], ["Si", -4.242, 9.432, 11.49], ["Si", -0.777, 9.432, 11.491], ["Si", -0.844, 1.986, 11.518], ["Si", 2.515, 9.545, 11.518], ["Ni", -2.509, 3.588, 11.533], ["Ni", -4.132, 7.167, 11.6], ["Ni", -0.887, 7.167, 11.6], ["Ni", 2.61, 7.229, 11.611], ["Ni", 5.75, 7.229, 11.611], ["C", -2.509, 10.158, 11.653], ["Ni", -2.51, 8.567, 12.914], ["Ni", 2.254, 12.534, 12.984], ["Ni", -0.583, 4.975, 12.984], ["Ni", -0.579, 12.591, 13.006], ["Ni", 2.25, 5.032, 13.006], ["Si", 0.858, 6.884, 13.076], ["Si", -5.877, 6.884, 13.076], ["Si", -2.509, 11.355, 13.111], ["Si", -2.509, 6.274, 13.126], ["Si", 4.18, 6.517, 13.129], ["Si", 4.18, 10.116, 13.547], ["Ni", -4.747, 8.786, 13.64], ["Ni", -0.272, 8.785, 13.64], ["Si", 0.858, 10.737, 13.66], ["Si", 0.812, 3.178, 13.66], ["Ni", -0.647, 1.19, 13.693], ["Ni", 2.318, 8.749, 13.693], ["Ni", 2.687, 3.483, 14.962], ["Ni", -1.017, 11.042, 14.962], ["Ni", -0.963, 3.468, 15.057], ["Ni", 2.634, 11.027, 15.057], ["Ni", -2.509, 7.345, 15.137], ["Si", -4.193, 5.774, 15.167], ["Si", -0.826, 5.773, 15.167], ["Ni", 4.18, 7.387, 15.174], ["Si", 2.519, 5.793, 15.205], ["Si", -0.849, 13.352, 15.205], ["Ni", -5.879, 7.338, 15.283], ["Ni", 0.86, 7.338, 15.283], ["Si", -4.155, 8.859, 15.808], ["Si", -0.864, 8.859, 15.809], ["Si", 2.498, 8.866, 15.943], ["Si", -0.827, 1.307, 15.943], ["Si", 0.87, 3.232, 16.511], ["Si", 0.8, 10.791, 16.511], ["Si", -2.509, 10.74, 16.627], ["Si", -2.509, 3.203, 16.667], ["Si", -2.509, 6.279, 17.159], ["Si", 4.18, 6.295, 17.207], ["Si", 0.837, 6.294, 17.241], ["Si", 0.834, 13.853, 17.241], ["Ni", -0.842, 12.279, 17.362], ["Ni", 2.512, 4.72, 17.362], ["Ni", 2.488, 12.279, 17.364], ["Ni", -0.818, 4.72, 17.364], ["Ni", -2.509, 8.548, 17.446], ["Ni", 0.879, 1.043, 17.465], ["Ni", 0.792, 8.601, 17.465], ["Ni", 4.18, 8.554, 17.49], ["Ni", -4.167, 6.933, 18.79], ["Ni", -0.851, 6.933, 18.79], ["Ni", 2.504, 6.949, 18.8], ["Ni", 5.856, 6.949, 18.8], ["Ni", 0.855, 3.222, 18.834], ["Ni", 0.816, 10.781, 18.834], ["Ni", -2.509, 10.787, 18.866], ["Ni", -2.509, 3.218, 18.89], ["Si", 2.488, 9.206, 19.017], ["Si", -4.164, 9.194, 19.02], ["Si", -0.817, 1.648, 19.016], ["Si", -0.854, 9.194, 19.02], ["Si", -4.189, 4.727, 19.625], ["Si", 2.508, 4.74, 19.627], ["Si", -0.829, 4.727, 19.625], ["Si", -0.837, 12.299, 19.627], ["Si", -5.846, 6.661, 20.352], ["Si", 0.828, 6.661, 20.352], ["Si", 4.18, 6.665, 20.354], ["Si", -2.509, 6.648, 20.357], ["Si", 0.843, 2.197, 20.98], ["Si", 0.828, 9.755, 20.98], ["Si", 4.18, 9.743, 20.999], ["Si", -2.509, 9.756, 20.99], ["Ni", 5.86, 8.174, 21.143], ["Ni", -0.842, 8.17, 21.143], ["Ni", 2.5, 8.174, 21.143], ["Ni", -4.176, 8.17, 21.143], ["Ni", 0.833, 12.006, 21.191], ["Ni", 0.838, 4.447, 21.191], ["Ni", -2.509, 12.012, 21.196], ["Ni", -2.509, 4.442, 21.195], ["Ni", -0.833, 2.843, 22.562], ["Ni", -0.837, 10.405, 22.565], ["Ni", 2.504, 10.401, 22.562], ["Ni", 2.508, 2.847, 22.565], ["Ni", -5.852, 6.675, 22.619], ["Ni", 0.833, 6.675, 22.619], ["Ni", 4.18, 6.675, 22.616], ["Ni", -2.509, 6.672, 22.618], ["Si", -0.836, 12.658, 22.778], ["Si", -0.837, 5.094, 22.776], ["Si", 2.508, 5.099, 22.778], ["Si", -4.182, 5.094, 22.776]], "upper_crystal": {"fills_the_heights_above_A": 23.092, "vectors_A": [[-3.3447, 0.0, 0.0], [0.0, -7.5588, 0.0], [0.0, 3.4559, 3.7655]], "atoms_A": [["Ni", 7.525, 3.221, 18.857], ["Ni", 5.853, 6.947, 18.799], ["Ni", 5.853, 8.174, 21.142], ["Ni", 7.525, 4.448, 21.2], ["Si", 7.525, 6.297, 17.221], ["Si", 5.853, 4.737, 19.64], ["Si", 5.853, 5.098, 22.778], ["Si", 7.525, 6.657, 20.359]]}}, "notes_on_the_results": {"doubts": ["Few or none of the search's random starts led straight to this form, so a lower one may well exist."]}, "run_times": ["r²SCAN relaxation between two leads, in our DFT code (148 atoms): 13 s on one H200.", "r²SCAN relaxation of a bicrystal and its third vector, in our DFT code, 2 runs (224 to 225 atoms): 136 to 272 s each on 32 vCPUs (Intel Xeon).", "r²SCAN relaxation between two leads, in our DFT code (297 atoms): 790 s on 32 vCPUs (Intel Xeon).", "r²SCAN transmission in our DFT code (425 atoms): 627 s on one H100.", "PBEsol transmission in our DFT code (425 atoms): 535 s on one H100.", "LAK transmission in our DFT code (425 atoms): 1,300 s on one H100.", "r²SCAN transmission in our DFT code (212 atoms): 3,014 s on 32 vCPUs (Intel Xeon).", "PBEsol transmission in our DFT code (212 atoms): 2,608 s on 32 vCPUs (Intel Xeon).", "LAK transmission in our DFT code (212 atoms): 4,368 s on 32 vCPUs (AMD EPYC 9755)."]}